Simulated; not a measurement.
{"material": "amorphous SiO₂/largely crystalline HfO₂ with an oxide layer of 75% Al and 25% Ge", "family": "dipole layers between amorphous silica and largely crystalline hafnia", "design": {"dopant": "Ge", "codopant": "Al", "share": 75}, "added_cations_1e14_per_cm2": {"Al": 5.44, "Ge": 1.81}, "method": "Learned potentials made this structure. NEP89 quenched the two films, and PET-MAD relaxed them, and then, with every mass set to 25 u, melted the middle of the stack at 5000 K, held it at 3200 K for 4.5 ps, cooled it to 1400 K in 9 ps and then to 100 K, and relaxed it. r²SCAN at 500 eV (PAW, Γ point, dipole correction) then relaxed it for up to 12 steps, towards 0.12 eV/Å. Atoms tagged 0 stayed where the potentials put them, and those tagged 2 moved as one body. The undoped stacks' and crystalline oxides' values were calculated beforehand in the DFT code, with the same PAW files. A threshold shift is the vacuum step of a blank, which is the same stack with a layer of HfO₂, less this stack's.", "check_against_measurements": "This method missed its check: for six elements, differences between mean shifts were 0.32 V off, where 0.25 was allowed and predicting no change gives 0.44. That supports a large change's direction, and not its size. The other quantities are unchecked. Measured with Al alone, in other stacks: +40 mV for each 10¹⁴/cm² (Suarez-Segovia et al., IEEE Electron Device Letters), and +0.12 V for 0.56 nm of its oxide (Zheng et al., IEEE Transactions on Electron Devices, 2022). No measured shift was compared for Ge.", "limits": "There is no silicon channel, gate metal or fixed charge, and the layer was put at the interface by hand. The potentials have no explicit long-range electrostatics. PET-MAD's energies favour large dipoles more than r²SCAN's do, so it probably exaggerates differences between layers. The slab's free faces can set its gap. The melt's height is fixed by an assumed volume for each oxide, which the added thickness mostly repeats.", "note": "This is one small glass. Its step scatters from glass to glass by 0.6 to 1.2 V, depending on the layer, so only the mean of many is a prediction. A state's shares are as the DFT code divides it among the atoms, and another division would give other shares.", "zero_of_the_shifts": "The blank only adds HfO₂ to HfO₂, which should shift nothing, yet its vacuum step lies 0.26 ± 0.05 V from that of the stack with no layer, for an unknown cause. So the zero of these shifts is unsure by about that much, and those from the blank were mostly more negative than the measured ones.", "threshold_shift_of_all_cells_V": {"mean": 0.224, "standard_error": 0.083, "cells": 125, "mean_from_the_stack_with_no_layer": 0.476}, "r2SCAN": {"vacuum_step_hafnia_less_silica_eV": -0.741, "slab_gap_eV": 3.893, "highest_filled_state_shares": {"O": 0.95, "Si": 0.0, "Hf": 0.01, "Al": 0.04, "Ge": 0.0}, "lowest_empty_state_shares": {"O": 0.46, "Si": 0.0, "Hf": 0.53, "Al": 0.0, "Ge": 0.0}, "threshold_shift_V": -0.225, "largest_force_left_eV_per_angstrom": 0.076, "dopants": {"Al": {"effective_coordination_number": 4.36, "oxygen_bond_angstrom": 1.801, "share_of_its_oxygens_on_Si": 0.3, "share_of_its_oxygens_on_Hf": 0.6}, "Ge": {"effective_coordination_number": 3.94, "oxygen_bond_angstrom": 1.742, "share_of_its_oxygens_on_Si": 0.38, "share_of_its_oxygens_on_Hf": 0.38}}, "Si_O_Si_bridges": 41, "oxygens_on_one_Si": 13, "O_O_bonds": 0}, "HSE06_on_that_structure": {"vacuum_step_hafnia_less_silica_eV": -0.823, "slab_gap_eV": 4.963}, "structure_from_the_learned_potentials": {"cell_angstrom": [10.5, 10.5, 28.0], "elements": "O Si Si Si O O O Si O O O O O O O Si O O Si Si O O Si O O Si O O Si O Si O Si O Si O O O Si O O O O O Si Si O O O Si O O O O Si O O Si O O O O O Si O Si O Si Si Si O O O O Hf O O O Hf Hf O Hf O Hf Hf O O Hf O O O O Hf O O O O Hf Hf O O O Hf O O Hf O O O O Hf O Hf Hf O O Hf Hf Hf O O O O O O O O O Hf O O Hf Hf Hf Hf O O O O Hf O O O O O O O O O O Al O Al O O O Al O Al Al Al O O Ge Ge", "tags": "000101011001010100111011011100010111100000010000100101010111101011000101121212111112222212121112122222221121222112121211212212111121221211222111111111111111111111111", "positions_angstrom": [[7.743, 0.365, 5.367], [9.655, 6.299, 7.986], [7.18, 1.645, 6.242], [8.389, 5.492, 10.446], [1.966, 5.513, 5.569], [2.729, 3.964, 9.544], [10.245, 7.582, 7.201], [2.222, 9.175, 10.145], [1.385, 0.001, 10.672], [6.762, 8.245, 5.172], [7.498, 1.3, 7.82], [9.605, 1.396, 10.215], [8.402, 5.485, 7.335], [6.043, 9.937, 12.165], [0.429, 5.288, 7.907], [9.458, 8.813, 13.334], [3.124, 0.401, 6.593], [3.268, 7.054, 7.331], [1.323, 6.984, 12.015], [2.121, 4.045, 11.058], [6.895, 5.391, 9.829], [9.973, 4.476, 5.615], [5.823, 6.427, 10.484], [1.507, 4.961, 15.101], [5.882, 6.712, 7.16], [6.91, 6.168, 12.953], [6.531, 7.871, 10.54], [7.345, 10.166, 9.904], [1.796, 0.036, 7.463], [5.55, 1.588, 6.042], [4.544, 6.226, 7.918], [1.434, 7.851, 10.624], [3.195, 3.532, 8.01], [9.262, 6.531, 9.542], [9.668, 2.76, 11.115], [9.024, 7.294, 18.462], [9.33, 2.591, 12.636], [1.057, 1.199, 8.358], [6.973, 10.341, 8.369], [4.412, 6.795, 5.033], [4.245, 4.676, 7.535], [9.366, 8.758, 5.181], [4.045, 2.17, 8.118], [0.907, 2.76, 10.808], [7.913, 9.271, 5.762], [8.308, 4.665, 5.938], [7.144, 5.593, 5.134], [2.264, 9.379, 8.509], [3.053, 3.6, 12.256], [2.872, 6.86, 5.753], [5.365, 10.351, 8.011], [4.546, 6.451, 9.515], [7.734, 9.245, 7.41], [3.668, 9.106, 10.884], [6.051, 6.814, 5.548], [9.074, 4.03, 10.379], [7.751, 3.126, 5.912], [7.122, 9.218, 11.209], [7.335, 9.254, 17.22], [2.613, 7.084, 12.959], [1.255, 5.393, 11.455], [1.903, 3.441, 6.998], [0.073, 7.663, 12.883], [0.908, 4.65, 6.475], [5.574, 5.954, 12.011], [1.528, 6.184, 16.203], [0.64, 10.018, 6.492], [0.274, 8.526, 6.001], [4.538, 0.976, 7.16], [0.694, 1.227, 9.928], [1.712, 7.989, 5.363], [8.492, 8.989, 12.019], [8.837, 4.693, 18.979], [2.224, 5.837, 21.146], [7.424, 5.991, 18.541], [10.197, 2.342, 20.939], [6.023, 0.481, 19.318], [2.225, 9.338, 21.149], [4.285, 1.47, 19.093], [4.053, 5.394, 18.804], [4.937, 6.858, 14.93], [0.16, 5.931, 18.724], [3.977, 7.446, 18.665], [3.69, 9.336, 22.546], [6.355, 0.594, 21.444], [7.47, 2.345, 21.147], [4.942, 5.843, 20.962], [6.355, 7.592, 21.445], [5.965, 4.69, 19.095], [4.985, 0.59, 22.919], [2.033, 5.646, 17.655], [7.801, 4.094, 22.963], [2.583, 8.65, 17.733], [0.586, 1.334, 18.453], [3.456, 10.163, 18.837], [7.467, 9.343, 21.149], [4.419, 5.13, 16.843], [3.69, 2.336, 22.546], [8.947, 2.342, 22.527], [10.239, 7.592, 22.894], [7.799, 0.595, 22.962], [10.196, 5.841, 20.939], [3.689, 5.837, 22.544], [4.942, 9.342, 20.963], [4.714, 8.984, 16.73], [5.459, 9.088, 18.642], [2.542, 7.586, 22.962], [3.714, 3.299, 18.553], [2.542, 4.087, 22.962], [4.986, 7.588, 22.919], [1.11, 0.587, 21.427], [0.655, 9.24, 17.336], [7.531, 0.85, 16.561], [1.11, 4.087, 21.424], [2.647, 10.322, 16.27], [2.542, 0.586, 22.967], [0.877, 0.698, 16.64], [8.947, 5.841, 22.527], [4.106, 3.072, 16.451], [4.923, 1.352, 17.14], [10.241, 4.088, 22.895], [4.007, 9.323, 13.982], [10.238, 0.592, 22.895], [4.986, 4.09, 22.92], [6.47, 7.57, 19.376], [4.943, 2.344, 20.963], [8.122, 1.971, 18.035], [2.422, 7.481, 15.792], [9.752, 2.832, 18.817], [5.938, 3.616, 15.725], [2.225, 2.336, 21.148], [6.401, 8.37, 15.382], [1.11, 7.588, 21.424], [8.946, 9.341, 22.527], [9.373, 8.49, 16.849], [7.469, 5.842, 21.147], [8.233, 5.942, 11.997], [1.265, 7.544, 19.271], [7.8, 7.591, 22.961], [6.355, 4.093, 21.445], [10.195, 9.342, 20.939], [3.987, 1.839, 14.751], [7.972, 1.992, 14.838], [0.862, 4.118, 19.415], [6.972, 5.072, 14.155], [10.15, 3.885, 17.026], [5.816, 2.833, 12.907], [9.978, 10.331, 13.587], [9.365, 0.129, 16.324], [2.109, 2.584, 16.54], [5.803, 5.454, 15.681], [6.136, 10.391, 15.202], [4.156, 2.407, 12.999], [6.916, 6.523, 16.618], [0.036, 6.693, 16.584], [8.826, 8.386, 14.857], [4.314, 0.142, 15.558], [0.284, 2.048, 14.976], [6.8, 3.221, 14.22], [3.478, 7.623, 14.332], [9.45, 1.451, 13.966], [6.862, 7.639, 13.565], [3.636, 1.002, 12.136], [4.312, 9.964, 12.288], [0.81, 3.509, 15.829]]}, "structure_after_r2SCAN": {"cell_angstrom": [10.5, 10.5, 28.0], "elements": "O Si Si Si O O O Si O O O O O O O Si O O Si Si O O Si O O Si O O Si O Si O Si O Si O O O Si O O O O O Si Si O O O Si O O O O Si O O Si O O O O O Si O Si O Si Si Si O O O O Hf O O O Hf Hf O Hf O Hf Hf O O Hf O O O O Hf O O O O Hf Hf O O O Hf O O Hf O O O O Hf O Hf Hf O O Hf Hf Hf O O O O O O O O O Hf O O Hf Hf Hf Hf O O O O Hf O O O O O O O O O O Al O Al O O O Al O Al Al Al O O Ge Ge", "tags": "000101011001010100111011011100010111100000010000100101010111101011000101121212111112222212121112122222221121222112121211212212111121221211222111111111111111111111111", "positions_angstrom": [[7.743, 0.365, 5.367], [9.655, 6.299, 7.986], [7.18, 1.645, 6.242], [8.365, 5.428, 10.336], [1.966, 5.513, 5.569], [2.691, 3.937, 9.522], [10.245, 7.582, 7.201], [2.181, 9.115, 10.114], [1.336, -0.072, 10.667], [6.762, 8.245, 5.172], [7.498, 1.3, 7.82], [9.572, 1.32, 10.12], [8.402, 5.485, 7.335], [6.037, 9.866, 12.096], [0.429, 5.288, 7.907], [9.463, 8.76, 13.197], [3.124, 0.401, 6.593], [3.268, 7.054, 7.331], [1.281, 6.904, 11.892], [2.047, 3.991, 11.011], [6.87, 5.359, 9.72], [9.973, 4.476, 5.615], [5.815, 6.388, 10.414], [1.376, 4.948, 14.792], [5.882, 6.712, 7.16], [6.931, 6.093, 12.84], [6.52, 7.832, 10.439], [7.347, 10.16, 9.889], [1.796, 0.036, 7.463], [5.55, 1.588, 6.042], [4.544, 6.226, 7.918], [1.378, 7.774, 10.503], [3.195, 3.532, 8.01], [9.25, 6.528, 9.528], [9.583, 2.709, 10.97], [8.979, 7.218, 18.244], [9.164, 2.556, 12.47], [1.057, 1.199, 8.358], [6.973, 10.341, 8.369], [4.412, 6.795, 5.033], [4.245, 4.676, 7.535], [9.366, 8.758, 5.181], [4.045, 2.17, 8.118], [0.844, 2.701, 10.767], [7.913, 9.271, 5.762], [8.308, 4.665, 5.938], [7.144, 5.593, 5.134], [2.264, 9.379, 8.509], [2.977, 3.553, 12.206], [2.872, 6.86, 5.753], [5.365, 10.351, 8.011], [4.502, 6.433, 9.507], [7.734, 9.245, 7.41], [3.63, 9.002, 10.822], [6.051, 6.814, 5.548], [9.044, 3.968, 10.176], [7.751, 3.126, 5.912], [7.116, 9.156, 11.142], [7.27, 9.192, 17.016], [2.611, 6.978, 12.769], [1.145, 5.317, 11.367], [1.903, 3.441, 6.998], [0.073, 7.602, 12.784], [0.908, 4.65, 6.475], [5.583, 5.884, 11.923], [1.444, 6.143, 15.92], [0.64, 10.018, 6.492], [0.274, 8.526, 6.001], [4.538, 0.976, 7.16], [0.672, 1.164, 9.917], [1.712, 7.989, 5.363], [8.512, 8.904, 11.88], [8.799, 4.61, 18.731], [2.191, 5.765, 20.859], [7.386, 5.913, 18.314], [10.164, 2.27, 20.652], [5.966, 0.418, 19.036], [2.192, 9.266, 20.862], [4.212, 1.401, 18.835], [3.976, 5.333, 18.534], [4.913, 6.79, 14.713], [0.112, 5.85, 18.447], [3.919, 7.371, 18.403], [3.657, 9.264, 22.259], [6.322, 0.522, 21.157], [7.437, 2.273, 20.86], [4.909, 5.771, 20.675], [6.322, 7.519, 21.157], [5.904, 4.625, 18.805], [4.952, 0.518, 22.632], [1.964, 5.557, 17.346], [7.767, 4.021, 22.676], [2.518, 8.593, 17.486], [0.564, 1.301, 18.147], [3.395, 10.098, 18.576], [7.434, 9.271, 20.862], [4.349, 5.062, 16.579], [3.657, 2.264, 22.259], [8.914, 2.27, 22.24], [10.206, 7.52, 22.606], [7.766, 0.522, 22.675], [10.162, 5.769, 20.652], [3.656, 5.765, 22.257], [4.909, 9.27, 20.676], [4.642, 8.925, 16.491], [5.403, 9.015, 18.399], [2.509, 7.514, 22.675], [3.661, 3.229, 18.279], [2.509, 4.015, 22.675], [4.952, 7.516, 22.632], [1.077, 0.515, 21.14], [0.604, 9.214, 17.103], [7.457, 0.781, 16.374], [1.077, 4.015, 21.137], [2.587, 10.27, 16.009], [2.509, 0.514, 22.68], [0.823, 0.653, 16.343], [8.914, 5.769, 22.239], [4.049, 3.006, 16.2], [4.843, 1.274, 16.891], [10.207, 4.016, 22.608], [3.954, 9.268, 13.798], [10.204, 0.519, 22.608], [4.952, 4.018, 22.633], [6.422, 7.501, 19.109], [4.91, 2.272, 20.676], [8.065, 1.927, 17.815], [2.365, 7.433, 15.548], [9.716, 2.765, 18.553], [5.896, 3.541, 15.514], [2.192, 2.263, 20.861], [6.352, 8.307, 15.191], [1.076, 7.516, 21.137], [8.913, 9.269, 22.24], [9.327, 8.454, 16.671], [7.436, 5.77, 20.86], [8.244, 5.824, 11.894], [1.231, 7.46, 18.984], [7.767, 7.519, 22.674], [6.322, 4.02, 21.158], [10.162, 9.269, 20.652], [3.988, 1.747, 14.512], [7.893, 1.905, 14.65], [0.844, 4.049, 19.132], [7.0, 5.004, 14.033], [10.094, 3.84, 16.761], [5.8, 2.841, 12.69], [9.973, 10.288, 13.413], [9.294, 0.086, 16.106], [2.059, 2.558, 16.211], [5.766, 5.38, 15.485], [6.095, 10.321, 14.994], [4.159, 2.362, 12.802], [6.862, 6.464, 16.41], [-0.029, 6.672, 16.327], [8.81, 8.341, 14.686], [4.275, 0.07, 15.355], [0.206, 2.022, 14.707], [6.78, 3.164, 14.022], [3.457, 7.558, 14.132], [9.357, 1.383, 13.772], [6.88, 7.579, 13.396], [3.688, 0.98, 11.874], [4.306, 9.931, 12.147], [0.739, 3.483, 15.544]]}, "run_times": ["melt and quench of 2 cells with the learned potential PET-MAD, 64 runs (165 atoms): 2,256 to 6,742 s each on 4 vCPUs (AMD EPYC, Intel Xeon).", "r²SCAN relaxation, 128 runs (165 atoms): 96 to 715 s each on 16 vCPUs (AMD EPYC, Intel Xeon).", "HSE06 single point, 4 runs (165 atoms): 383 to 537 s each on 16 vCPUs (AMD EPYC)."]}